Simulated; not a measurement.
{"formula": "Mn4Co11Ge5", "space_group": "R-3m", "property": "orbital make-up of the electronic states", "method": {"name": "r²SCAN, with Löwdin's projections of the states", "program": "our DFT code", "known_error": "In our tests on 61 crystals, our DFT code and VASP agreed within 0.05 eV on a centre and 1 point on a share nine times in ten, but another choice of orbitals often changes a share by 10 to 60% of itself, and typically moves a centre by 0.1 eV, or by 0.3 for an early metal's d and 0.7 for a metal's p."}, "notes": ["Our DFT code projects the states on free atoms' orbitals, made orthogonal by Löwdin's method, and our own script averages over energy, so counts and shares are approximate.", "A shell's centre is the mean energy of the middle 80% of its filled states, over all its element's atoms, and its marks are the means around their 10% and 90% points. Its count includes its share of the bonds, so a formally empty shell has one too.", "Energies are from the Fermi level, and states are counted down to −12 eV, or −17 for Ge 4s and Ge 4p. A shell may have gaps between its marks, so its centre is a mean and needn't be a level. Weight in a distant band can pull a mark far out, and the centre too.", "Densities of states are of both spins, and are converged to about 5%, except beside narrow peaks and in dips. Those at the Fermi level are averaged over about 0.1 eV, so beside a steep edge they take in its tail.", "The rest of the states lies in shells that aren't named, such as most elements' outer s, or in no orbital, as between the atoms. Most metals' empty p shells aren't projected on, so their neighbours' counts and shares take in part of that weight.", "The remaining notes are on the crystal's structure and ground state.", "r²SCAN puts the magnetic metals Cr, Fe and Co too low in energy beside many of their compounds, so one that has been made can seem unstable, most of all where that element is among its competing phases.", "r²SCAN can give a metal moments that are too large, or that the real one lacks, and can choose the wrong order."], "structure": {"cell": {"a": 4.024, "c": 49.3}, "sites": [["Mn", "6c", 0, 0, 0.1999], ["Mn", "6c", 0, 0, 0.4], ["Co", "3a", 0, 0, 0], ["Co", "6c", 0, 0, 0.0487], ["Co", "6c", 0, 0, 0.1501], ["Co", "6c", 0, 0, 0.2499], ["Co", "6c", 0, 0, 0.3489], ["Co", "6c", 0, 0, 0.45], ["Ge", "3b", 0, 0, 0.5], ["Ge", "6c", 0, 0, 0.1001], ["Ge", "6c", 0, 0, 0.2989]], "relaxed_in": "r²SCAN", "starting_structure": "a calculated one from the Materials Project"}, "values": {"filled_shells": {"Mn 3d": {"electrons_per_atom": 5.8, "centre_eV": -2.49, "lower_mark_eV": -4.8, "upper_mark_eV": -1.0}, "Co 3d": {"electrons_per_atom": 7.9, "centre_eV": -2.29, "lower_mark_eV": -4.6, "upper_mark_eV": -0.9}, "Ge 4s": {"electrons_per_atom": 1.4, "centre_eV": -10.18, "lower_mark_eV": -11.5, "upper_mark_eV": -5.5}, "Ge 4p": {"electrons_per_atom": 3.3, "centre_eV": -4.76, "lower_mark_eV": -6.9, "upper_mark_eV": -1.8}}, "states_at_the_fermi_level_per_eV_per_atom": 0.37, "mean_states_per_eV_per_atom_in_ranges_from_the_fermi_level": {"−1.5 to 0 eV": 1.16, "−0.3 to 0 eV": 0.39, "0 to 0.3 eV": 0.42, "0 to 1.5 eV": 0.39}, "shares_at_the_fermi_level_percent": {"Co 3d": 63, "Mn 3d": 15, "Ge 4p": 12, "Ge 4s": 2, "the rest": 7}, "states_at_the_fermi_level_per_eV_per_atom_of_its_element": {"Mn 3d": 0.28, "Co 3d": 0.43, "Ge 4s": 0.03, "Ge 4p": 0.18}}, "ground_state": {"method": "r²SCAN", "program": "our DFT code", "energy_above_hull_meV_per_atom": 3, "magnetic_order": "ferromagnetic"}, "notes_on_the_results": {"notes": ["Within 1.5 eV of the Fermi level the density of states, per eV and atom and averaged over about 0.1 eV, is highest (2.44) at the lower end of that range. Within 1.5 eV of the Fermi level it is lowest (0.21) at +1.20 eV."]}, "run_times": {"this_property": ["Our DFT code, r²SCAN single point with density of states (20 atoms, 10×10×10 k-mesh, 19×19×19 k-mesh for the density of states, spin-polarised): 8.6 min on 16 vCPUs (AMD EPYC)."]}}